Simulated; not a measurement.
{"fragment": "SiH2N(C(CH3)(NCH3))(CH3)", "formula": "SiC4H11N2", "face": "MnP-type RhSi(011)", "about": "Part of a network of reactions for the thermal atomic layer deposition of RhSi on itself. The slab was cut from the crystal at rev-vdW-DF2's lattice (a = 5.570, b = 3.107, c = 6.393 Å), and is 7.0 Å thick, with its lowest 50% of atoms held and Si outermost. In rev-vdW-DF2 it had the lowest surface energy of 38 endings of 9 low-index faces that aren't polar, each in its smallest cell, at chemical potentials midway between those of the film's equilibria with its two neighbouring solids. In rev-vdW-DF2's tests of this slab with Cl, CO and an adatom, a finer k-mesh than the energies' moved an energy of adsorption by up to 0.02 eV (1.2%), and more held layers by 0.05 eV (3.8%), where the percentages are of those energies' mean size. The film is taken to be this form of the crystal, though it may grow in another, or be amorphous.", "method": "Plane-wave PAW DFT. rev-vdW-DF2 made the structures and vibrations, from starts that learned potentials proposed, and r²SCAN+rVV10, optB88-vdW and RPBE are single points on those structures. optB88-vdW is close kin to rev-vdW-DF2, so their agreement shows little, and RPBE has no dispersion, so it binds large fragments too weakly. A star marks what is adsorbed. Each fragment is alone in its cell on a clean face, where a film that grows is crowded and rough. Energies are electronic, with no zero-point energy unless they say so. The slab is Rh48Si48, with its lowest 48 atoms held, in a cell of 1.58 nm² by 25 Å, with a dipole correction. Its k-mesh is 2×2 shifted for structures and 2×2 shifted for energies, which are extrapolated from a Gaussian smearing of 0.2 eV. Each energy had a search for lower electronic states. rev-vdW-DF2's also tested for a magnet, and the other methods have spin only where it found one. Free molecules and solids were relaxed in rev-vdW-DF2 too, in cells and meshes of their own, and each method has one cutoff for them and the slab. Atoms count as bonded within 1.22 times the sum of their covalent radii plus 0.1 Å, and hollows of different stacking aren't told apart. Wavenumbers are with the slab held still, so by the reduced mass the stretch of a bond to one of its atoms is too low, by up to about half where that atom is much the lighter.", "search": "The learned potential PET-MAD relaxed 112 starts, which were made by docking it at random sites. It then tried 96 changes to the lowest. Another learned potential relaxed 144 more starts. DFT relaxed 5 of the proposed structures.", "known_errors": ["Against 9 binding energies of H, O and small molecules on Ru, Rh and Ir, derived from measurements, the mean absolute error was 0.33 eV (29% of the mean size) in rev-vdW-DF2, 0.49 (43%) in r²SCAN+rVV10, 0.33 (29%) in optB88-vdW and 0.29 (25%) in RPBE. In rev-vdW-DF2, all of them were too strong. RPBE's error is mostly that of NH₃ and two alkanes, which it binds too weakly or not at all. In rev-vdW-DF2, 7 differences between them of over 0.2 eV (0.61 on average) were 25% off, and 100% had the right sign. So rev-vdW-DF2 missed our pass mark (0.2 eV and 25%, with differences under 50% off and 85% right in sign). Trends between faces are barely tested. No measured case had a halogen, a precursor or a large ligand, or was on Mo or a compound.", "A random 75 early fragments were searched again, about three times as hard and from another seed. In rev-vdW-DF2 that found a state over 0.1 eV lower (3% of a mean formation energy) in 6 of them, by at most 0.8 eV. The larger ones among them had had about 50 to 65 starts on PET-MAD, where later ones have 112."], "first_starts_that_became_something_else_on_PET-MAD": {"SiHN(C(CH3)(NCH3))(CH3)* + H*": 7, "CH3CNCH3* + SiH2NCH3*": 2, "[CH3][N]1[SiH]2[N]([CH3])[C]12[CH3]* + H*": 2, "cyclo[C(CH3)(NCH3)N(CH3)SiH2]*": 1, "others": 2}, "formation_energy_eV": {"reaction": "4 CH4(g) + 2 NH3(g) + SiH4(g) → SiH2N(C(CH3)(NCH3))(CH3)* + 7.5 H2(g)", "rev-vdW-DF2": 1.5, "r²SCAN+rVV10": 1.78, "optB88-vdW": 1.54, "RPBE": 3.85, "range": "2.35 eV, 108% of their mean size (0.28 eV without RPBE)", "signs": "agree"}, "in_rev-vdW-DF2": {"bonded": "N to 1 Si; Si to 2 Rh and 2 Si; H to 1 Rh", "bonds_to_the_slab_Å": {"N5–Si(s)": [1.86], "Si16–Rh(s)": [2.33, 2.44], "Si16–Si(s)": [2.84, 2.88], "H17–Rh(s)": [1.71]}, "own_bonds_Å": {"C1–N5": 1.47, "N5–C6": 1.34, "C6–C7": 1.5, "C6–N11": 1.34, "N11–C12": 1.47, "N11–Si16": 1.84, "Si16–H17": 1.77, "Si16–H18": 1.5}, "bader_charge_e": 0.1, "bader_charges_e": {"C1": 0.31, "N5": -1.39, "C6": 1.04, "C7": 0.02, "N11": -1.4, "C12": 0.32, "Si16": 1.93}, "work_function_eV": {"clean": 4.84, "with_it": 3.57}, "d_band_centre_of_the_bonded_atoms_when_clean_eV": -2.06, "largest_move_of_a_slab_atom_Å": 0.27, "poses_and_their_eV_above_it_on_the_structures_mesh": [["N to 1 Si; Si to 2 Rh and 2 Si; H to 1 Rh", 0.0], ["N to 1 Si; Si to 2 Rh; H to 1 Rh", 0.02], ["N to 1 Si; Si to 1 Rh", 0.12], ["N to 1 Si (×2); C to 1 Rh; Si to 2 Rh and 1 Si", 0.22]], "structure_Å": "C1 0.00 0.00 2.45; H2 -0.09 0.69 1.59; H3 -1.01 -0.36 2.71; H4 0.43 0.57 3.28; N5 0.88 -1.11 2.05; C6 1.20 -2.04 2.95; C7 0.49 -2.04 4.28; H8 0.44 -1.03 4.69; H9 -0.54 -2.39 4.15; H10 0.99 -2.69 5.01; N11 2.11 -2.97 2.67; C12 2.22 -4.18 3.52; H13 1.23 -4.57 3.77; H14 2.79 -3.98 4.44; H15 2.75 -4.95 2.95; Si16 3.24 -3.00 1.22; H17 3.98 -1.40 1.36; H18 4.37 -3.68 1.92; Si(s) 1.24 -1.23 0.22; Si(s) 4.28 -3.19 -1.46; Rh(s) 2.00 -3.54 -0.68; Rh(s) 3.61 -1.12 -0.29"}, "run_times": ["a search for a fragment's poses with the learned potential PET-MAD (114 atoms): 841 s on 16 vCPUs (AMD EPYC).", "relaxations with a learned potential, and not DFT (114 atoms): 33 s on one shared H100.", "rev-vdW-DF2 relaxation of a slab, 6 runs (96 to 114 atoms): 34 to 1,397 s each on 16 vCPUs (AMD EPYC, Intel Xeon).", "rev-vdW-DF2 single point on a slab, with a search for lower electronic states, 4 runs (96 to 114 atoms): 30 to 334 s each on 16 vCPUs (AMD EPYC).", "r²SCAN+rVV10 single point on a slab, with a search for lower electronic states, 2 runs (96 to 114 atoms): 138 to 258 s each on 16 vCPUs (AMD EPYC, Intel Xeon).", "optB88-vdW single point on a slab, with a search for lower electronic states, 2 runs (96 to 114 atoms): 26 to 58 s each on 16 vCPUs (AMD EPYC, Intel Xeon).", "RPBE single point on a slab, with a search for lower electronic states, 2 runs (96 to 114 atoms): 19 to 32 s each on 16 vCPUs (AMD EPYC).", "rev-vdW-DF2 force constants of an adsorbate by finite differences in the DFT code, 3 runs (114 atoms): 747 to 2,359 s each on 16 vCPUs (AMD EPYC, Intel Xeon)."]}